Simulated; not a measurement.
{"material": "Re₂P on SiGe(001)", "family": "metallic compounds on silicon and germanium", "design": {"semiconductor": "SiGe", "face": "(001)", "contact": "Re2P"}, "name": "Re₂P on SiGe(001)", "semiconductor": "SiGe", "semiconductor_face": "(001)", "contact": "Re2P", "contact_structure": "relaxed from COD 9009204", "contact_space_group": "Pnma", "spin": "none, so any magnetic order is left out", "terminating_element": null, "segregated_element": null, "method": "Periodic cells of alternating semiconductor and contact, each with two interfaces and its own orientation of the contact, which takes the strain. The learned potential PET-MAD chose each cell's endings and arrangement. Our DFT code then relaxed all but the semiconductor's middle in r²SCAN (PAW, 480 eV). A barrier joins r²SCAN's Fermi level to the bulk's HSE06 band edges through the electrostatic potential in that middle, with spin–orbit coupling in the valence edge. It and the interface energy are means of the cell's two interfaces. The interface energy is against the bulk semiconductor and the strained contact, whose strain energy is the learned potential's, at the chemical potentials given, which are in the middle of any range that is left free, and against the pure element for any added atoms. That with no reservoir has each cell at the potentials that favour it least, of those that the two crystals allow. A relaxation has settled once its forces are under 0.12 eV/Å and the next step promises under 0.03 eV, or once they are under 0.35 eV/Å and two steps have gained under 0.03 eV.", "check_against_measurements": {"summary": "This method failed its comparison with measurements on such contacts. Against published barriers of 12 compound contacts on Si and Ge, half of them sputtered nitrides and most with one reading, it was 0.30 eV off (root mean square). The difference between two contacts was 0.36 eV off, which is worse than the 0.26 eV of predicting none, and had the right sign in only 7 of 18 pairs that differ by 0.2 eV or more. Three of the nitrides, including the worst miss, had an amorphous layer at the interface, which the calculation lacks, but it fails without them too. SiGe and interface energies are unchecked. So these values are this method's, and aren't known to be a real contact's.", "properties": {}}, "notes": ["every interface is clean and at 0 K; the search lets the outer 3 to 4 Å of each crystal mix, which for a reactive metal can take up most or all of the contact, as that may be only 11 Å thick", "the search is short and can miss the lowest arrangement, and the barriers have no image lowering or band bending", "the k-mesh is shifted to leave out the zone's centre, so states at a band's very edge aren't sampled; a negative barrier means that the Fermi level lies in the band, and its size is rough", "VASP supplied the band edges' small steps from the k-mesh to the true extrema, and the spin–orbit shift", "SiGe is an ordered crystal, which stands for the alloy with equal parts"], "caution": "Some of these results are doubtful; see the notes after them.", "electron_barrier_eV": 0.83, "hole_barrier_eV": 0.2, "hse06_band_gap_eV": 1.03, "interface_energy_J_per_m2": 1.44, "interface_energy_with_no_reservoir_J_per_m2": 1.56, "values_are": "means over the cells", "cells_without_a_result": 0, "barrier_standard_error_eV": 0.1, "barrier_standard_error_is": "from the 0.14 eV by which such a contact's cells usually scatter", "chemical_potentials_against_the_elements_eV": {"Si": 0.01, "Ge": 0.01, "Re": -0.23, "P": -0.47}, "cells": [{"contact_face": "(001)", "contact_strains_percent": [0.3, -5.9], "area_angstrom2": 61.5, "formula": "Ge32P26Re48Si34", "electron_barrier_eV": 0.84, "hole_barrier_eV": 0.19, "interface_energy_J_per_m2": 1.28, "k_mesh": [4, 4, 1], "largest_force_eV_per_angstrom": 0.084, "relaxation_settled": true, "thickest_mixed_layer_angstrom": 0.0, "contact_atoms": 74, "contact_atoms_over_3.6_angstrom_from_the_semiconductors": 54, "structure_from_the_learned_potential": {"lattice_angstrom": [[7.841, 0.0, 0.0], [0.0, 7.841, 0.0], [1.095, -1.878, 38.824]], "species": ["P", "P", "P", "P", "Re", "Re", "Re", "Re", "Re", "Re", "Re", "Re", "P", "P", "Re", "Re", "P", "P", "Re", "Re", "Si", "Si", "Ge", "Ge", "Ge", "Ge", "Si", "Si", "Si", "Si", "Ge", "Ge", "Ge", "Ge", "Si", "Si", "Si", "Si", "Ge", "Ge", "Ge", "Ge", "Si", "Si", "Si", "Si", "Ge", "Ge", "Ge", "Ge", "Si", "Si", "Si", "Si", "Ge", "Ge", "Ge", "Ge", "Si", "Si", "Si", "Si", "Ge", "Ge", "Ge", "Ge", "Si", "Si", "Si", "Si", "Ge", "Ge", "Ge", "Ge", "Si", "Si", "Si", "Si", "Ge", "Ge", "Ge", "Ge", "Si", "Si", "Si", "Si", "P", "P", "Re", "Re", "P", "P", "Re", "Re", "P", "P", "Re", "Re", "Re", "Re", "Re", "Re", "Re", "Re", "P", "P", "P", "P", "Re", "Re", "Re", "Re", "Re", "Re", "Re", "Re", "P", "P", "P", "P", "Re", "Re", "Re", "Re", "Re", "Re", "Re", "Re", "P", "P", "P", "P", "Re", "Re", "Re", "Re", "Re", "Re", "Re", "Re"], "cartesian_positions_angstrom": [[0.472, 0.025, -15.296], [4.393, 3.946, -15.296], [6.251, 2.044, -15.209], [2.33, 5.964, -15.209], [0.12, 3.648, -14.989], [4.04, 7.569, -14.989], [5.995, 5.622, -14.979], [2.074, 1.702, -14.979], [0.391, 5.943, -13.692], [4.311, 2.022, -13.692], [6.347, 0.068, -13.681], [2.427, 3.988, -13.681], [0.24, 1.771, -13.345], [4.16, 5.692, -13.345], [0.135, 3.785, -12.189], [4.055, 7.706, -12.189], [1.718, 7.332, -12.15], [5.638, 3.412, -12.15], [2.158, 1.841, -11.86], [6.079, 5.762, -11.86], [6.369, 0.273, -11.3], [2.449, 4.194, -11.3], [0.482, 5.905, -10.647], [4.402, 1.984, -10.647], [3.748, 5.993, -10.298], [7.669, 2.072, -10.298], [1.988, 1.894, -9.254], [5.908, 5.814, -9.254], [1.922, 5.943, -8.758], [5.843, 2.023, -8.758], [1.974, 3.821, -7.697], [5.894, 7.742, -7.699], [5.884, 4.044, -7.588], [1.963, 0.123, -7.588], [3.9, 3.93, -6.245], [3.952, -0.008, -6.252], [0.03, 3.912, -6.252], [-0.022, 0.009, -6.245], [3.921, 5.881, -4.852], [3.921, 1.96, -4.852], [0.0, 5.881, -4.852], [0.0, 1.96, -4.852], [5.881, 1.96, -3.465], [5.881, 5.881, -3.465], [1.96, 1.96, -3.465], [1.96, 5.881, -3.465], [5.881, 3.921, -2.079], [5.881, 0.0, -2.079], [1.96, 3.921, -2.079], [1.96, 0.0, -2.079], [0.0, 0.0, -0.693], [0.0, 3.921, -0.693], [3.921, 0.0, -0.693], [3.921, 3.921, -0.693], [0.0, 1.96, 0.693], [0.0, 5.881, 0.693], [3.921, 1.96, 0.693], [3.921, 5.881, 0.693], [1.96, 5.881, 2.079], [1.96, 1.96, 2.079], [5.881, 5.881, 2.079], [5.881, 1.96, 2.079], [1.96, 0.0, 3.465], [1.96, 3.921, 3.465], [5.881, 0.0, 3.465], [5.881, 3.921, 3.465], [3.921, 3.921, 4.852], [3.921, 0.0, 4.852], [7.841, 3.921, 4.852], [7.841, 0.0, 4.852], [3.956, 5.874, 6.242], [3.881, 1.966, 6.248], [7.802, 5.887, 6.248], [7.877, 1.954, 6.242], [5.879, 1.87, 7.567], [1.958, 5.791, 7.567], [1.949, 2.042, 7.728], [5.87, 5.962, 7.728], [1.971, 7.758, 8.808], [5.892, 3.837, 8.808], [1.953, 4.03, 9.191], [5.873, 0.109, 9.19], [0.12, 7.677, 10.353], [4.041, 3.756, 10.352], [3.232, 7.788, 10.825], [7.153, 3.868, 10.825], [1.263, 1.682, 11.323], [5.184, 5.602, 11.323], [1.49, 3.985, 11.893], [5.411, 0.064, 11.892], [1.971, 6.353, 12.134], [5.892, 2.432, 12.134], [7.454, 6.014, 12.126], [3.533, 2.093, 12.125], [3.431, 4.059, 13.368], [7.351, 0.138, 13.368], [1.254, 1.836, 13.633], [5.175, 5.757, 13.633], [7.204, 3.815, 13.671], [3.283, 7.735, 13.671], [5.522, 0.202, 14.965], [1.601, 4.122, 14.965], [3.555, 2.178, 14.977], [7.475, 6.099, 14.977], [5.263, 3.79, 15.199], [1.343, 7.711, 15.198], [7.122, 1.896, 15.27], [3.201, 5.817, 15.27], [5.234, 5.803, 16.462], [3.28, 7.781, 16.512], [7.2, 3.86, 16.512], [1.314, 1.883, 16.462], [3.291, 3.865, 17.216], [1.333, 5.825, 17.217], [5.254, 1.904, 17.217], [7.211, 7.786, 17.216], [3.24, 1.856, 18.345], [1.284, 3.814, 18.348], [5.204, 7.734, 18.348], [7.161, 5.777, 18.345], [5.52, 4.135, 18.758], [3.564, 6.093, 18.762], [7.484, 2.173, 18.762], [1.599, 0.215, 18.758], [3.168, 3.735, 20.056], [1.203, 5.696, 20.047], [5.123, 1.776, 20.047], [7.088, 7.655, 20.056], [5.45, 6.016, 20.469], [3.484, 0.139, 20.464], [7.405, 4.06, 20.464], [1.529, 2.096, 20.469], [5.397, 4.004, 21.594], [3.434, 5.967, 21.588], [7.354, 2.046, 21.588], [1.476, 0.084, 21.594], [3.448, 2.064, 22.345], [1.484, 4.01, 22.303], [5.405, 0.09, 22.303], [7.369, 5.984, 22.345]]}, "structure_relaxed_in_r2scan": {"lattice_angstrom": [[7.841, 0.0, 0.0], [0.0, 7.841, 0.0], [0.737, -1.846, 39.114]], "species": ["P", "P", "P", "P", "Re", "Re", "Re", "Re", "Re", "Re", "Re", "Re", "P", "P", "Re", "Re", "P", "P", "Re", "Re", "Si", "Si", "Ge", "Ge", "Ge", "Ge", "Si", "Si", "Si", "Si", "Ge", "Ge", "Ge", "Ge", "Si", "Si", "Si", "Si", "Ge", "Ge", "Ge", "Ge", "Si", "Si", "Si", "Si", "Ge", "Ge", "Ge", "Ge", "Si", "Si", "Si", "Si", "Ge", "Ge", "Ge", "Ge", "Si", "Si", "Si", "Si", "Ge", "Ge", "Ge", "Ge", "Si", "Si", "Si", "Si", "Ge", "Ge", "Ge", "Ge", "Si", "Si", "Si", "Si", "Ge", "Ge", "Ge", "Ge", "Si", "Si", "Si", "Si", "P", "P", "Re", "Re", "P", "P", "Re", "Re", "P", "P", "Re", "Re", "Re", "Re", "Re", "Re", "Re", "Re", "P", "P", "P", "P", "Re", "Re", "Re", "Re", "Re", "Re", "Re", "Re", "P", "P", "P", "P", "Re", "Re", "Re", "Re", "Re", "Re", "Re", "Re", "P", "P", "P", "P", "Re", "Re", "Re", "Re", "Re", "Re", "Re", "Re"], "cartesian_positions_angstrom": [[0.733, 0.09, -15.583], [4.654, 4.01, -15.583], [6.622, 2.062, -15.636], [2.701, 5.983, -15.636], [0.412, 3.697, -15.222], [4.333, 7.618, -15.222], [6.297, 5.661, -15.24], [2.376, 1.74, -15.24], [0.769, 6.013, -13.99], [4.69, 2.092, -13.99], [6.673, 0.171, -14.001], [2.752, 4.092, -14.001], [0.49, 1.812, -13.48], [4.411, 5.733, -13.48], [0.595, 3.854, -12.352], [4.515, 7.774, -12.352], [2.464, 7.664, -13.506], [6.384, 3.743, -13.506], [2.59, 1.907, -12.478], [6.51, 5.828, -12.478], [6.84, 0.246, -11.545], [2.919, 4.167, -11.545], [0.134, 5.59, -10.437], [4.055, 1.67, -10.437], [3.931, 6.089, -10.431], [7.851, 2.168, -10.431], [1.991, 1.846, -9.066], [5.912, 5.767, -9.066], [1.992, 5.989, -8.984], [5.912, 2.068, -8.984], [1.99, 3.902, -7.731], [5.91, 7.822, -7.73], [5.852, 3.942, -7.543], [1.931, 0.021, -7.543], [3.877, 3.924, -6.228], [3.957, -0.002, -6.265], [0.037, 3.918, -6.265], [-0.044, 0.004, -6.228], [3.921, 5.881, -4.852], [3.921, 1.96, -4.852], [0.0, 5.881, -4.852], [0.0, 1.96, -4.852], [5.881, 1.96, -3.465], [5.881, 5.881, -3.465], [1.96, 1.96, -3.465], [1.96, 5.881, -3.465], [5.881, 3.921, -2.079], [5.881, 0.0, -2.079], [1.96, 3.921, -2.079], [1.96, 0.0, -2.079], [0.0, 0.0, -0.693], [0.0, 3.921, -0.693], [3.921, 0.0, -0.693], [3.921, 3.921, -0.693], [0.0, 1.96, 0.693], [0.0, 5.881, 0.693], [3.921, 1.96, 0.693], [3.921, 5.881, 0.693], [1.96, 5.881, 2.079], [1.96, 1.96, 2.079], [5.881, 5.881, 2.079], [5.881, 1.96, 2.079], [1.96, 0.0, 3.465], [1.96, 3.921, 3.465], [5.881, 0.0, 3.465], [5.881, 3.921, 3.465], [3.921, 3.921, 4.852], [3.921, 0.0, 4.852], [7.841, 3.921, 4.852], [7.841, 0.0, 4.852], [3.96, 5.868, 6.242], [3.886, 1.974, 6.25], [7.807, 5.895, 6.25], [7.88, 1.948, 6.242], [5.888, 1.869, 7.565], [1.967, 5.789, 7.565], [1.955, 2.061, 7.728], [5.876, 5.981, 7.728], [2.006, 7.766, 8.799], [5.926, 3.846, 8.799], [1.916, 4.045, 9.208], [5.836, 0.124, 9.208], [0.11, 7.681, 10.268], [4.03, 3.76, 10.268], [3.153, 7.836, 10.856], [7.074, 3.915, 10.856], [1.193, 1.713, 11.344], [5.113, 5.634, 11.344], [1.361, 4.001, 11.926], [5.281, 0.08, 11.926], [1.874, 6.374, 12.191], [5.794, 2.454, 12.191], [7.383, 6.071, 12.155], [3.462, 2.15, 12.155], [3.366, 4.135, 13.354], [7.286, 0.214, 13.354], [1.186, 1.884, 13.665], [5.107, 5.804, 13.665], [7.105, 3.862, 13.68], [3.185, 7.783, 13.68], [5.462, 0.262, 14.96], [1.542, 4.182, 14.96], [3.49, 2.238, 14.968], [7.411, 6.158, 14.968], [5.191, 3.85, 15.213], [1.27, 7.771, 15.213], [7.067, 1.968, 15.254], [3.147, 5.888, 15.254], [5.193, 5.893, 16.444], [3.213, 7.84, 16.514], [7.133, 3.92, 16.514], [1.273, 1.972, 16.444], [3.242, 3.946, 17.218], [1.276, 5.897, 17.21], [5.197, 1.976, 17.21], [7.162, 7.867, 17.218], [3.183, 1.93, 18.33], [1.23, 3.891, 18.344], [5.15, 7.811, 18.344], [7.104, 5.85, 18.33], [5.472, 4.218, 18.745], [3.516, 6.177, 18.75], [7.436, 2.256, 18.75], [1.551, 0.298, 18.745], [3.113, 3.815, 20.051], [1.156, 5.779, 20.06], [5.076, 1.859, 20.06], [7.033, 7.736, 20.051], [5.398, 6.098, 20.43], [3.446, 0.225, 20.452], [7.367, 4.146, 20.452], [1.478, 2.177, 20.43], [5.346, 4.09, 21.572], [3.391, 6.047, 21.576], [7.312, 2.127, 21.576], [1.425, 0.169, 21.572], [3.402, 2.136, 22.315], [1.436, 4.1, 22.327], [5.357, 0.179, 22.327], [7.323, 6.056, 22.315]]}}, {"contact_face": "(001)", "contact_strains_percent": [0.6, -6.1], "area_angstrom2": 92.2, "formula": "Ge53P42Re78Si56", "electron_barrier_eV": 0.83, "hole_barrier_eV": 0.21, "interface_energy_J_per_m2": 1.6, "rough_electron_barriers_at_the_semiconductors_upper_and_lower_faces_from_the_field_in_its_middle_eV": [0.92, 0.73], "k_mesh": [4, 4, 1], "largest_force_eV_per_angstrom": 0.1, "relaxation_settled": true, "thickest_mixed_layer_angstrom": 0.2, "contact_atoms": 120, "contact_atoms_over_3.6_angstrom_from_the_semiconductors": 82, "structure_from_the_learned_potential": {"lattice_angstrom": [[3.921, 7.841, 0.0], [-7.841, 7.841, 0.0], [-4.765, 2.036, 42.562]], "species": ["P", "P", "P", "P", "P", "P", "Re", "Re", "Re", "Re", "Re", "Re", "Re", "Re", "Re", "Re", "Re", "P", "P", "P", "P", "P", "P", "Si", "Re", "Si", "Si", "Si", "Si", "Si", "Si", "Ge", "Ge", "Ge", "Ge", "Ge", "Ge", "Si", "Si", "Si", "Si", "Si", "Si", "Ge", "Ge", "Ge", "Ge", "Ge", "Ge", "Si", "Si", "Si", "Si", "Si", "Si", "Ge", "Ge", "Ge", "Ge", "Ge", "Ge", "Si", "Si", "Si", "Si", "Si", "Si", "Ge", "Ge", "Ge", "Ge", "Ge", "Ge", "Si", "Si", "Si", "Si", "Si", "Si", "Ge", "Ge", "Ge", "Ge", "Ge", "Ge", "Si", "Si", "Si", "Si", "Si", "Si", "Ge", "Ge", "Ge", "Ge", "Ge", "Ge", "Si", "Si", "Si", "Si", "Si", "Si", "Ge", "Ge", "Ge", "Ge", "Ge", "Ge", "Si", "Si", "Si", "Si", "Si", "Si", "Ge", "Ge", "Ge", "Ge", "Ge", "Ge", "Si", "Ge", "Si", "Si", "Si", "Ge", "Si", "Si", "Ge", "Ge", "Ge", "Re", "Si", "Re", "Re", "Re", "Re", "Re", "P", "P", "P", "P", "P", "P", "Re", "Re", "Re", "Re", "Re", "Re", "Re", "Re", "Re", "Re", "Re", "Re", "P", "P", "P", "P", "P", "P", "Re", "Re", "Re", "Re", "Re", "Re", "Re", "Re", "Re", "Re", "Re", "Re", "P", "P", "P", "P", "P", "P", "Re", "Re", "Re", "Re", "Re", "Re", "Re", "Re", "Re", "Re", "Re", "Re", "P", "P", "P", "P", "P", "P", "Re", "Re", "Re", "Re", "Re", "Re", "Re", "Re", "Re", "Re", "Re", "Re", "P", "P", "P", "P", "P", "P", "Re", "Re", "Re", "Re", "Re", "Re", "Re", "Re", "Re", "Re", "Re", "Re"], "cartesian_positions_angstrom": [[-3.58, 11.891, -16.34], [0.982, 9.22, -16.247], [-0.312, 6.686, -16.2], [-6.052, 6.678, -16.148], [-1.401, 3.858, -15.722], [-4.366, 9.194, -15.302], [-5.438, 11.248, -15.166], [-4.081, 13.844, -15.112], [0.438, 11.13, -15.095], [-6.608, 8.62, -15.072], [-2.142, 5.913, -15.075], [-0.926, 8.642, -14.982], [-1.91, 12.4, -14.399], [-1.026, 1.957, -14.255], [1.492, 7.226, -14.245], [-4.344, 7.045, -14.14], [0.162, 4.502, -14.02], [-2.255, 10.228, -13.797], [3.644, 7.722, -13.409], [2.263, 5.197, -13.394], [-3.787, 4.882, -13.351], [1.085, 2.505, -13.235], [-2.16, 7.472, -13.258], [0.714, 9.358, -13.16], [-4.456, 9.736, -12.998], [-0.237, 6.468, -12.649], [-3.706, 12.145, -12.573], [-5.002, 7.61, -11.862], [-0.74, 3.948, -11.766], [-3.104, 4.246, -11.341], [-7.299, 7.682, -11.328], [0.079, 9.881, -10.729], [-4.015, 9.789, -10.552], [-3.83, 13.416, -10.38], [-0.054, 5.831, -10.33], [-0.039, 1.99, -10.389], [-3.936, 6.148, -10.191], [-1.932, 9.803, -9.263], [1.985, 5.806, -9.089], [1.89, 9.76, -9.087], [-5.901, 9.851, -9.022], [-1.94, 6.029, -8.907], [-1.967, 13.642, -8.892], [1.965, 7.801, -7.686], [-1.987, 3.924, -7.67], [-1.932, 11.651, -7.638], [-5.907, 7.857, -7.626], [-1.92, 7.986, -7.611], [1.956, 3.925, -7.596], [-0.018, 0.007, -6.245], [-0.028, 3.917, -6.251], [0.031, 7.855, -6.243], [-3.913, 3.901, -6.24], [-3.92, 7.867, -6.257], [-3.904, 11.745, -6.245], [0.0, 1.96, -4.852], [0.0, 5.881, -4.852], [0.0, 9.802, -4.852], [-3.921, 5.881, -4.852], [-3.921, 9.802, -4.852], [-3.921, 13.722, -4.852], [-1.96, 13.722, -3.465], [-5.881, 9.802, -3.465], [1.96, 5.881, -3.465], [1.96, 9.802, -3.465], [-1.96, 5.881, -3.465], [-1.96, 9.802, -3.465], [-5.881, 7.841, -2.079], [1.96, 3.921, -2.079], [1.96, 7.841, -2.079], [-1.96, 3.921, -2.079], [-1.96, 7.841, -2.079], [-1.96, 11.762, -2.079], [-3.921, 3.921, -0.693], [-3.921, 7.841, -0.693], [-3.921, 11.762, -0.693], [0.0, 0.0, -0.693], [0.0, 3.921, -0.693], [0.0, 7.841, -0.693], [-3.921, 5.881, 0.693], [-3.921, 9.802, 0.693], [-3.921, 13.722, 0.693], [0.0, 1.96, 0.693], [0.0, 5.881, 0.693], [0.0, 9.802, 0.693], [1.96, 9.802, 2.079], [-1.96, 5.881, 2.079], [-1.96, 9.802, 2.079], [-5.881, 5.881, 2.079], [-5.881, 9.802, 2.079], [1.96, 5.881, 2.079], [-1.96, 3.921, 3.465], [-1.96, 7.841, 3.465], [-1.96, 11.762, 3.465], [-5.881, 7.841, 3.465], [1.96, 3.921, 3.465], [1.96, 7.841, 3.465], [0.0, 0.0, 4.852], [0.0, 3.921, 4.852], [0.0, 7.841, 4.852], [-3.921, 3.921, 4.852], [-3.921, 7.841, 4.852], [-3.921, 11.762, 4.852], [-0.063, 1.938, 6.255], [0.089, 5.893, 6.231], [-0.004, 9.798, 6.218], [-3.901, 5.894, 6.295], [-3.951, 9.802, 6.259], [-3.924, 13.716, 6.212], [-1.944, 9.794, 7.601], [-1.833, 5.937, 7.624], [-5.947, 9.76, 7.643], [-2.034, 13.772, 7.65], [2.035, 5.91, 7.688], [1.89, 9.806, 7.69], [-1.883, 11.762, 8.919], [1.708, 3.895, 8.952], [-1.896, 3.983, 9.025], [-1.886, 7.891, 9.02], [2.035, 7.856, 9.109], [-5.996, 7.836, 9.122], [-3.9, 4.748, 10.195], [-3.908, 7.25, 10.286], [-0.004, 0.424, 10.635], [-0.048, 3.936, 10.731], [-2.804, 11.245, 11.042], [-5.239, 10.989, 11.13], [1.074, 6.986, 11.22], [-1.035, 8.082, 11.344], [0.433, 10.367, 11.373], [-3.766, 13.3, 11.826], [-1.774, 5.444, 11.863], [0.41, 2.214, 12.474], [-5.279, 8.75, 12.509], [1.573, 4.9, 12.732], [-4.204, 4.757, 12.727], [-3.048, 7.49, 12.75], [2.963, 7.469, 12.788], [-1.635, 10.044, 12.802], [2.046, 9.637, 12.866], [-0.223, 4.048, 13.93], [-4.861, 6.671, 13.939], [-2.183, 12.002, 13.945], [1.092, 6.842, 13.979], [-3.486, 9.435, 14.0], [-5.489, 10.591, 14.33], [-2.207, 5.343, 14.35], [-4.18, 13.187, 14.362], [-6.807, 7.976, 14.374], [-0.925, 7.986, 14.358], [0.426, 10.611, 14.371], [1.422, 4.916, 15.62], [-3.136, 7.512, 15.632], [-4.445, 4.904, 15.648], [0.158, 2.272, 15.644], [-1.808, 10.141, 15.653], [2.757, 7.482, 15.716], [0.868, 8.756, 15.905], [-1.787, 3.446, 15.988], [-0.501, 6.113, 16.006], [-3.762, 11.33, 16.006], [-2.466, 13.941, 16.029], [-5.068, 8.697, 16.023], [-2.308, 5.374, 17.2], [-0.975, 8.033, 17.172], [-5.594, 10.618, 17.173], [0.31, 10.611, 17.209], [-4.288, 13.22, 17.215], [-6.876, 8.0, 17.23], [-4.597, 6.684, 17.942], [-3.296, 9.305, 17.936], [-0.033, 4.075, 17.936], [-1.993, 11.916, 17.941], [1.267, 6.686, 17.945], [-1.335, 1.458, 17.941], [-2.77, 7.395, 19.094], [-1.468, 10.004, 19.102], [1.793, 4.775, 19.108], [-4.088, 4.775, 19.11], [3.096, 7.388, 19.115], [0.487, 2.166, 19.113], [-0.846, 6.198, 19.484], [0.466, 8.812, 19.481], [-4.112, 11.423, 19.488], [-2.153, 3.589, 19.486], [-2.804, 14.041, 19.486], [-5.413, 8.818, 19.488], [-4.474, 6.641, 20.802], [-3.163, 9.252, 20.799], [0.095, 4.025, 20.802], [-1.865, 11.86, 20.8], [1.406, 6.633, 20.8], [-1.207, 1.407, 20.804], [-2.542, 5.444, 21.186], [-1.234, 8.058, 21.186], [-5.815, 10.671, 21.193], [0.074, 10.673, 21.186], [-4.507, 13.28, 21.19], [-7.111, 8.058, 21.175], [-0.707, 6.15, 22.342], [0.59, 8.762, 22.353], [-3.987, 11.369, 22.354], [-2.016, 3.534, 22.351], [-2.679, 13.99, 22.345], [-5.278, 8.756, 22.346], [-3.002, 7.448, 23.104], [-1.676, 10.096, 23.107], [1.534, 4.792, 23.118], [-4.319, 4.839, 23.071], [2.876, 7.46, 23.09], [0.273, 2.2, 23.076], [-4.839, 6.726, 24.306], [-3.503, 9.37, 24.241], [-0.316, 4.057, 24.34], [-2.225, 12.011, 24.279], [1.04, 6.745, 24.228], [2.362, 9.379, 24.308], [-2.196, 5.372, 24.578], [-0.868, 7.963, 24.644], [-5.445, 10.524, 24.684], [0.428, 10.558, 24.61], [-4.188, 13.155, 24.604], [-6.767, 7.93, 24.587], [-3.13, 7.555, 25.963], [-1.798, 10.146, 25.99], [1.46, 4.883, 25.952], [-4.368, 4.84, 25.921], [2.794, 7.456, 25.948], [0.15, 2.206, 25.891]]}, "structure_relaxed_in_r2scan": {"lattice_angstrom": [[3.921, 7.841, 0.0], [-7.841, 7.841, 0.0], [-4.788, 2.091, 42.516]], "species": ["P", "P", "P", "P", "P", "P", "Re", "Re", "Re", "Re", "Re", "Re", "Re", "Re", "Re", "Re", "Re", "P", "P", "P", "P", "P", "P", "Si", "Re", "Si", "Si", "Si", "Si", "Si", "Si", "Ge", "Ge", "Ge", "Ge", "Ge", "Ge", "Si", "Si", "Si", "Si", "Si", "Si", "Ge", "Ge", "Ge", "Ge", "Ge", "Ge", "Si", "Si", "Si", "Si", "Si", "Si", "Ge", "Ge", "Ge", "Ge", "Ge", "Ge", "Si", "Si", "Si", "Si", "Si", "Si", "Ge", "Ge", "Ge", "Ge", "Ge", "Ge", "Si", "Si", "Si", "Si", "Si", "Si", "Ge", "Ge", "Ge", "Ge", "Ge", "Ge", "Si", "Si", "Si", "Si", "Si", "Si", "Ge", "Ge", "Ge", "Ge", "Ge", "Ge", "Si", "Si", "Si", "Si", "Si", "Si", "Ge", "Ge", "Ge", "Ge", "Ge", "Ge", "Si", "Si", "Si", "Si", "Si", "Si", "Ge", "Ge", "Ge", "Ge", "Ge", "Ge", "Si", "Ge", "Si", "Si", "Si", "Ge", "Si", "Si", "Ge", "Ge", "Ge", "Re", "Si", "Re", "Re", "Re", "Re", "Re", "P", "P", "P", "P", "P", "P", "Re", "Re", "Re", "Re", "Re", "Re", "Re", "Re", "Re", "Re", "Re", "Re", "P", "P", "P", "P", "P", "P", "Re", "Re", "Re", "Re", "Re", "Re", "Re", "Re", "Re", "Re", "Re", "Re", "P", "P", "P", "P", "P", "P", "Re", "Re", "Re", "Re", "Re", "Re", "Re", "Re", "Re", "Re", "Re", "Re", "P", "P", "P", "P", "P", "P", "Re", "Re", "Re", "Re", "Re", "Re", "Re", "Re", "Re", "Re", "Re", "Re", "P", "P", "P", "P", "P", "P", "Re", "Re", "Re", "Re", "Re", "Re", "Re", "Re", "Re", "Re", "Re", "Re"], "cartesian_positions_angstrom": [[-3.542, 11.853, -16.334], [0.99, 9.187, -16.184], [-0.285, 6.649, -16.152], [-6.035, 6.691, -16.168], [-1.463, 3.899, -15.856], [-4.34, 9.164, -15.315], [-5.367, 11.225, -15.14], [-4.012, 13.835, -15.06], [0.46, 11.107, -15.036], [-6.575, 8.617, -15.042], [-2.141, 5.921, -15.035], [-0.937, 8.607, -14.943], [-1.98, 12.335, -14.325], [-1.041, 1.961, -14.266], [1.526, 7.199, -14.234], [-4.341, 7.03, -14.114], [0.218, 4.516, -14.106], [-2.277, 10.136, -13.702], [3.64, 7.773, -13.373], [2.298, 5.144, -13.344], [-3.822, 4.857, -13.33], [1.068, 2.512, -13.245], [-2.161, 7.468, -13.162], [0.682, 9.313, -13.123], [-4.481, 9.705, -12.952], [-0.212, 6.463, -12.63], [-3.684, 12.097, -12.435], [-5.006, 7.571, -11.816], [-0.754, 3.908, -11.814], [-3.118, 4.232, -11.322], [-7.3, 7.685, -11.3], [0.077, 9.884, -10.701], [-4.031, 9.749, -10.503], [-3.84, 13.424, -10.328], [-0.06, 5.773, -10.332], [-0.042, 1.989, -10.376], [-3.933, 6.133, -10.156], [-1.937, 9.804, -9.236], [1.969, 5.79, -9.053], [1.895, 9.757, -9.062], [-5.921, 9.855, -8.992], [-1.933, 6.025, -8.885], [-1.962, 13.639, -8.862], [1.958, 7.798, -7.674], [-1.997, 3.919, -7.662], [-1.939, 11.652, -7.612], [-5.91, 7.85, -7.612], [-1.913, 7.977, -7.593], [1.951, 3.921, -7.567], [-0.023, 0.007, -6.241], [-0.037, 3.914, -6.242], [0.034, 7.857, -6.229], [-3.914, 3.899, -6.229], [-3.918, 7.868, -6.252], [-3.91, 11.742, -6.232], [0.0, 1.96, -4.852], [0.0, 5.881, -4.852], [0.0, 9.802, -4.852], [-3.921, 5.881, -4.852], [-3.921, 9.802, -4.852], [-3.921, 13.722, -4.852], [-1.96, 13.722, -3.465], [-5.881, 9.802, -3.465], [1.96, 5.881, -3.465], [1.96, 9.802, -3.465], [-1.96, 5.881, -3.465], [-1.96, 9.802, -3.465], [-5.881, 7.841, -2.079], [1.96, 3.921, -2.079], [1.96, 7.841, -2.079], [-1.96, 3.921, -2.079], [-1.96, 7.841, -2.079], [-1.96, 11.762, -2.079], [-3.921, 3.921, -0.693], [-3.921, 7.841, -0.693], [-3.921, 11.762, -0.693], [0.0, 0.0, -0.693], [0.0, 3.921, -0.693], [0.0, 7.841, -0.693], [-3.921, 5.881, 0.693], [-3.921, 9.802, 0.693], [-3.921, 13.722, 0.693], [0.0, 1.96, 0.693], [0.0, 5.881, 0.693], [0.0, 9.802, 0.693], [1.96, 9.802, 2.079], [-1.96, 5.881, 2.079], [-1.96, 9.802, 2.079], [-5.881, 5.881, 2.079], [-5.881, 9.802, 2.079], [1.96, 5.881, 2.079], [-1.96, 3.921, 3.465], [-1.96, 7.841, 3.465], [-1.96, 11.762, 3.465], [-5.881, 7.841, 3.465], [1.96, 3.921, 3.465], [1.96, 7.841, 3.465], [0.0, 0.0, 4.852], [0.0, 3.921, 4.852], [0.0, 7.841, 4.852], [-3.921, 3.921, 4.852], [-3.921, 7.841, 4.852], [-3.921, 11.762, 4.852], [-0.077, 1.939, 6.247], [0.084, 5.893, 6.226], [-0.019, 9.8, 6.203], [-3.893, 5.897, 6.29], [-3.953, 9.801, 6.252], [-3.91, 13.716, 6.206], [-1.948, 9.805, 7.592], [-1.836, 5.936, 7.617], [-5.955, 9.759, 7.615], [-2.015, 13.767, 7.64], [2.044, 5.915, 7.657], [1.866, 9.819, 7.665], [-1.879, 11.764, 8.93], [1.688, 3.901, 8.906], [-1.963, 3.988, 9.022], [-1.882, 7.898, 9.018], [2.034, 7.868, 9.077], [-6.003, 7.841, 9.111], [-3.927, 4.822, 10.193], [-3.917, 7.279, 10.27], [-0.017, 0.419, 10.59], [-0.068, 3.911, 10.656], [-2.84, 11.189, 11.018], [-5.247, 11.082, 11.084], [1.112, 7.039, 11.191], [-1.018, 8.092, 11.296], [0.506, 10.427, 11.472], [-3.666, 13.334, 11.869], [-1.638, 5.485, 11.934], [0.458, 2.22, 12.422], [-5.284, 8.765, 12.506], [1.575, 4.907, 12.734], [-4.209, 4.79, 12.731], [-3.002, 7.498, 12.778], [2.962, 7.468, 12.802], [-1.616, 10.04, 12.803], [2.14, 9.633, 12.998], [-0.205, 4.051, 13.936], [-4.84, 6.699, 13.952], [-2.177, 12.035, 13.913], [1.102, 6.847, 14.002], [-3.493, 9.45, 13.984], [-5.497, 10.603, 14.342], [-2.194, 5.364, 14.389], [-4.183, 13.199, 14.367], [-6.781, 7.987, 14.399], [-0.934, 8.015, 14.38], [0.443, 10.619, 14.363], [1.425, 4.938, 15.656], [-3.141, 7.545, 15.657], [-4.437, 4.93, 15.66], [0.154, 2.296, 15.653], [-1.795, 10.15, 15.648], [2.762, 7.491, 15.715], [0.865, 8.768, 15.925], [-1.786, 3.476, 15.995], [-0.505, 6.135, 15.973], [-3.77, 11.334, 15.968], [-2.474, 13.965, 15.986], [-5.087, 8.726, 15.989], [-2.307, 5.403, 17.203], [-0.98, 8.041, 17.183], [-5.598, 10.634, 17.173], [0.306, 10.638, 17.21], [-4.289, 13.237, 17.196], [-6.876, 8.008, 17.238], [-4.593, 6.71, 17.947], [-3.294, 9.328, 17.939], [-0.029, 4.106, 17.949], [-2.001, 11.94, 17.955], [1.27, 6.714, 17.959], [-1.34, 1.475, 17.934], [-2.769, 7.42, 19.113], [-1.463, 10.028, 19.119], [1.805, 4.8, 19.13], [-4.079, 4.794, 19.107], [3.109, 7.413, 19.124], [0.491, 2.183, 19.106], [-0.843, 6.226, 19.491], [0.47, 8.843, 19.485], [-4.103, 11.449, 19.497], [-2.146, 3.613, 19.482], [-2.8, 14.063, 19.486], [-5.408, 8.843, 19.484], [-4.456, 6.659, 20.804], [-3.143, 9.265, 20.797], [0.116, 4.041, 20.8], [-1.839, 11.877, 20.809], [1.431, 6.652, 20.796], [-1.183, 1.426, 20.812], [-2.521, 5.468, 21.168], [-1.206, 8.078, 21.173], [-5.79, 10.686, 21.172], [0.102, 10.696, 21.187], [-4.48, 13.3, 21.181], [-7.095, 8.073, 21.171], [-0.676, 6.162, 22.341], [0.622, 8.78, 22.354], [-3.955, 11.387, 22.35], [-1.992, 3.568, 22.367], [-2.652, 14.006, 22.358], [-5.253, 8.763, 22.337], [-2.96, 7.478, 23.113], [-1.654, 10.102, 23.123], [1.57, 4.82, 23.127], [-4.302, 4.865, 23.1], [2.902, 7.469, 23.094], [0.3, 2.225, 23.082], [-4.794, 6.766, 24.298], [-3.482, 9.389, 24.271], [-0.295, 4.099, 24.318], [-2.2, 12.01, 24.295], [1.081, 6.762, 24.259], [2.381, 9.401, 24.282], [-2.177, 5.407, 24.577], [-0.836, 7.983, 24.64], [-5.423, 10.538, 24.662], [0.445, 10.576, 24.612], [-4.162, 13.156, 24.61], [-6.741, 7.939, 24.605], [-3.124, 7.596, 25.988], [-1.811, 10.182, 26.005], [1.47, 4.898, 25.954], [-4.369, 4.895, 25.956], [2.79, 7.498, 25.933], [0.146, 2.238, 25.883]]}}], "notes_on_the_results": {"notes": ["at hole barriers under 0.13 eV the Fermi level is inside r²SCAN's own valence band, whose holes may hold the barrier up", "the search could add or remove atoms at the chemical potentials given, as if from a reservoir, and the interface energy includes what that gained; had the two crystals been their only source, with pure elements left over, the same cells would give 1.56 J/m², or less if those elements reacted in turn"]}, "run_times": ["structure search with the learned potential PET-MAD, 3 runs (140 to 229 atoms): 694 to 1,711 s each on 16 vCPUs (AMD EPYC).", "r²SCAN relaxation in our DFT code, 2 runs (140 to 229 atoms): 448 to 723 s each on 16 vCPUs (AMD EPYC).", "r²SCAN single point in our DFT code (140 atoms): 545 s on 16 vCPUs (AMD EPYC).", "r²SCAN single point in our DFT code (229 atoms): 348 s on 60 vCPUs (AMD EPYC)."]}